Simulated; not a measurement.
{"formula": "V2AlC", "space_group": "P6_3/mmc", "property": "the optical frequencies, with the atoms that move in each", "method": {"name": "lattice dynamics at Γ, starting from the crystal as relaxed in r²SCAN+rVV10", "program": "our DFT code", "run_in": "r²SCAN+rVV10", "as_run": ["Our DFT code calculated the vibrations at Γ from displacements in r²SCAN+rVV10, for the relaxed crystal."], "in_general": "The harmonic frequencies at the zone centre of the primitive cell are calculated in the ground state's own method and magnetic order, for a metal or an insulator. They leave out the longitudinal shift, anharmonicity and the rest of the zone, so they can't show that a crystal is stable. Against 15 or more crystals' measurements, r²SCAN's and HSE06's highest frequency was typically 2 or 3% off, more if soft. Our DFT code gives the force constants, or VASP the forces on displaced atoms, from which our own scripts take them. The scripts impose the crystal's symmetry and the acoustic sum rule, and find the modes."}, "notes": ["Our DFT code calculated the vibrations at Γ from displacements in r²SCAN+rVV10, for the relaxed crystal."], "structure": {"cell": {"a": 2.88, "c": 13.097}, "sites": [["V", "4f", "1/3", "2/3", 0.5858], ["Al", "2c", "1/3", "2/3", 0.25], ["C", "2a", 0, 0, 0]], "relaxed_in": "r²SCAN+rVV10", "starting_structure": "a calculated one from the Materials Project"}, "values": {"lowest_optical_vibration_at_Γ_in_cm⁻¹": 113, "highest_vibration_at_Γ_without_the_longitudinal_shift_in_cm⁻¹": 705}, "notes_on_the_results": {"notes": ["Optical vibrations at Γ in cm⁻¹, each with the element that has the largest share of its kinetic energy: 113 (×2, 90% V), 163 (×2, 86% Al), 170 (90% V), 201 (×2, 81% Al), 259 (×2, 100% V), 261 (×2, 86% V), 269 (64% Al), 363 (81% Al), 369 (100% V), 405 (64% V), 667 (90% C), 668 (90% C), 705 (×2, 90% C), 705 (×2, 90% C).", "Each element's frequency in cm⁻¹, if one of its atoms moved in every primitive cell, all in step, with the other atoms held, as a root mean square over sites and directions: V 274, Al 239 and C 658. That leaves out the forces between an atom and its own copies, the nearest 2.9 Å away, so an atom that moved alone could be far faster. The root mean square of all the frequencies at Γ, with the three acoustic ones as zero, is 400 cm⁻¹."]}, "run_times": {"this_calculation": ["Our DFT code, r²SCAN+rVV10 finite-difference Γ-point phonons with their ground state (8 atoms, 1,156 k-points): 97 s on 16 vCPUs (Intel Xeon)."]}}